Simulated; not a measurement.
{"formula": "CaB2C2", "space_group": "I4/mcm", "property": "point defect", "of": {"defect": "B on C's site"}, "method": {"name": "HSE06 supercell at one k-point, with the atoms held where r²SCAN left them after a search in PBEsol, and corrected for its size", "program": "VASP 6.6.1, with our DFT code for the band gap and the permittivities, our DFT code for the step to the valence-band top, and pydefect 0.10.1 for the correction", "known_error": "This sort of defect wasn't checked systematically, but donors' levels deeper than 0.1 eV were 0.3 eV from measured ones on average, and anion vacancies' 0.5 eV. Any check of this hybrid's levels against measurement, here or in the notes, used r²SCAN's step from the supercell's highest filled level to the valence-band top. None was repeated with the hybrid's own step, which is used here. That step is calculated in our DFT code, and is taken to be the same in VASP."}, "notes": ["Charges from +3 to −1 were calculated, in a supercell of 80 atoms whose images lie 10.6 Å apart. There, at one mean-value k-point, away from Γ, VASP relaxed 13 defect structures with PBEsol, and then, with r²SCAN, the best at each charge that the defect held. A relaxation stops, often at its first step in the second functional, once it is predicted to gain under 4 meV more in the first or 8 meV in the second, and that gain is counted. One that runs out of steps may have up to 50 meV left. The size correction (after Kumagai and Oba) uses a static permittivity of 16 to 20 by axis.", "Each charge's spin was chosen in PBEsol, at a k-point that splits degenerate levels, so a higher one may be the true one. Only the nearest neighbours are listed, so longer bonds may be left out."], "caution": "Some of these results are doubtful; see the notes after them.", "structure": {"cell": {"a": 5.346, "c": 7.391}, "sites": [["Ca", "4a", 0, 0, 0.25], ["B", "8h", 0.1385, 0.6385, 0], ["C", "8h", 0.3404, 0.8404, 0]], "relaxed_in": "r²SCAN", "starting_structure": "a calculated one from the Materials Project"}, "values": {"host_band_gap_eV": 1.0, "stable_charges": [1, 0, -1], "transition_levels": [{"charges": "+1/0", "above_valence_band_eV": 0.04, "below_conduction_band_eV": 0.95}, {"charges": "0/-1", "above_valence_band_eV": 0.65, "below_conduction_band_eV": 0.35}]}, "ground_state": {"method": "r²SCAN", "program": "our DFT code", "energy_above_hull_meV_per_atom": 0, "magnetic_order": "none"}, "notes_on_the_results": {"notes": ["VASP then ran HSE06 on five of the defect's structures and on the perfect cell, with the atoms held. Those are the states that were stable in r²SCAN or might become so, and the hybrid hasn't tested any other charge. The valence-band top is the perfect cell's highest level, moved by HSE06's own step from its k-point to the true top, and the gap of 1.0 eV is HSE06's by our DFT code. The step from the perfect cell's highest filled level to the valence-band top is 0.30 eV, by two HSE06 runs in our DFT code on r²SCAN's structures: the perfect supercell at its one k-point, and the crystal's own cell on a k-mesh. Having only one k-point shifts that level, usually downwards through the exact exchange, and counting the step from it cancels that error.", "As the Fermi level rises through the gap, the defect's charge goes from +1 to 0, then −1. (+1/0) lies 0.04 eV above the valence-band top and 0.95 eV below the conduction-band bottom. (0/−1) lies 0.65 eV above the valence-band top and 0.35 eV below the conduction-band bottom.", "At a charge of −1, it has 3 B at 1.62 to 1.67 Å, where C had 3 B at 1.53 to 1.60 Å. At a charge of 0, with one unpaired electron, it has 3 B at 1.64 to 1.68 Å, where C had 3 B at 1.53 to 1.60 Å. At a charge of +1, with two unpaired electrons and 34% of the atoms' spin on one B, it has 3 B at 1.61 to 1.74 Å, where C had 3 B at 1.53 to 1.60 Å.", "The level (+1/0) lies so near the valence-band top that the charge +1 may not be stable.", "The remaining notes are on the crystal's structure and ground state.", "At its size, the gap in r²SCAN is typically 20 to 40% too narrow, by our tests, and can be under half the real one."]}, "run_times": {"this_property": ["Our DFT code, r²SCAN single point (10 atoms, 5×5×5 k-mesh): 6 s on 4 vCPUs (AMD EPYC).", "Our DFT code, HSE06 single point with band energies (10 atoms, 5×5×5 k-mesh, bands at 6 k-points): 40 s on 16 vCPUs (AMD EPYC).", "Our DFT code, r²SCAN single point with band energies (10 atoms, 6×6×6 k-mesh, bands at 4 k-points): 8 s on 4 vCPUs (AMD EPYC).", "Our DFT code, r²SCAN DFPT Γ-point phonons, permittivity and Born charges with their ground state (10 atoms, 192 k-points, 9×9×9 k-mesh for the density and further k-points of its own for the field's response): 22 s on 16 vCPUs (AMD EPYC).", "pydefect, finite-size charge corrections, 22 runs: 2 to 4 s each on 4 vCPUs, summing to 52 s.", "Our DFT code, HSE06 single point of the perfect supercell for the step to the valence-band top (80 atoms, 1 k-point): 7 s on 16 vCPUs (Intel Xeon).", "Our DFT code, HSE06 single point with band edges for the step to the valence-band top (10 atoms, 252 k-points): 11 s on 16 vCPUs (Intel Xeon).", "Its runs, timed or not, include those on the perfect crystal, and the semilocal search for the defect's structures."]}}